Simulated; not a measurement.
{"formula": "BaCm2F8", "space_group": "C2/m", "property": "relaxed structure and formation energy", "method": {"name": "r²SCAN", "program": "dft", "known_error": "On compounds of Pa to Cm in our tests, with or without rVV10, it missed over 50 measured formation enthalpies by 0.07 to 0.08 eV per atom and 147 volumes by 2.2% on average."}, "notes": ["DFT took every step of the relaxation. No distortion of lower symmetry was looked for, except any that an order of spins or orbitals brings, so the crystal may be unstable against one.", "The values with spin–orbit coupling rest on a further run, with no atom moved and the spins started along c. All the others leave it out. With Pa to Cm we haven't tested the coupling's effect on the formation energy against measurement, and it can differ much between functionals and between programs.", "The hull is built from a list of measured and predicted phases of these elements, in the same method. Most of those were relaxed by a learned potential and then loosely by DFT, which in a few left the potential's cell as it was.", "In our tests the cohesive energies of Th to Cm missed by up to 1 eV per atom.", "The density takes Cm's mass number as 247.", "A label such as F1 counts that element's sites, in the structure's order.", "The formation energy is relative to bcc Ba, antiferromagnetic distorted double hcp Cm and F₂ molecules.", "Our list of phases has no other structure of this formula, so none was compared.", "Nearly all the compounds of Cm from which the hull is built are copies of like elements' compounds, so a missing competing phase is likelier than usual.", "Curium has no stable isotope, so this crystal is radioactive.", "Its gap is called direct or indirect in the zone of the magnetic cell, which is twice as large as the crystal's primitive cell and folds its bands.", "The gap of a halide in r²SCAN is typically 25 to 35% too narrow, by our tests.", "With spin–orbit coupling a gap in r²SCAN is usually too narrow, so it needn't be nearer the real one than the gap without.", "r²SCAN can choose the wrong magnetic order, or give one to a crystal that really has none."], "structure": {"cell": {"a": 7.21, "b": 10.801, "c": 4.376, "beta": 101.09}, "sites": [["Ba", "2a", 0, 0, 0], ["Cm", "4h", 0, 0.3233, 0.5], ["F", "4g", 0, 0.2501, 0], ["F", "4i", 0.3827, 0, 0.2088], ["F", "8j", 0.1864, 0.1367, 0.5639]], "relaxed_in": "r²SCAN", "before_relaxation": {"source": "a guess, made by putting other elements into another crystal's structure, with its cell estimated from like compounds, by learned potentials and a fit to DFT's volumes", "space_group": "C2/m", "cell": {"a": 7.211, "b": 10.878, "c": 4.401, "beta": 100.43}, "sites": [["Ba", "2a", 0, 0, 0], ["Cm", "4h", 0, 0.3253, 0.5], ["F", "4g", 0, 0.2482, 0], ["F", "4i", 0.3793, 0, 0.2077], ["F", "8j", 0.1849, 0.137, 0.5626]]}}, "values": {"formation_energy_eV_per_atom": -4.245, "energy_above_hull_meV_per_atom": 20, "cohesive_energy_eV_per_atom": 5.76, "band_gap_eV": 4.8, "gap_is_direct": true, "least_direct_gap_eV": 4.8, "density_g_per_cm3": 7.78, "volume_Å3_per_atom": 15.2, "magnetic_order": "antiferromagnetic", "kind_of_order_is_decided_in_this_method": true, "net_moment_μB_per_formula_unit": 0.0, "formation_energy_with_spin_orbit_eV_per_atom": -4.225, "band_gap_with_spin_orbit_eV": 3.91, "dimensions_of_bonding": 3, "is_polar": false, "nearest_neighbours_Å": {"Cm–F": 2.33, "Ba–F": 2.7}, "neighbours": {"Ba": "12 F at 2.70 to 2.97 Å [BaF₁₂ cuboctahedron]", "Cm": "8 F at 2.33 to 2.41 Å", "F1": "2 Cm at 2.33 Å (140° apart) and 1 Ba at 2.70 Å", "F2": "2 Cm at 2.36 Å (108° apart) and 1 Ba at 2.74 Å", "F3": "2 Cm at 2.37 and 2.41 Å (111° apart) and 2 Ba at 2.94 and 2.97 Å"}, "shortest_distances_of_other_pairs_Å": {"Cm–Cm": 3.82}, "lowest_mixture_of_other_formulas": [{"formula": "Ba4Cm3F17", "space_group": "P1", "share_of_atoms": 0.545, "formation_energy_eV_per_atom": -4.26, "structure_is_by_analogy": true}, {"formula": "CmF3", "space_group": "Pnma", "share_of_atoms": 0.455, "formation_energy_eV_per_atom": -4.27, "structure_is_by_analogy": true}], "energy_above_that_mixture_meV_per_atom": 20}, "notes_on_the_results": {"notes": ["Through its 12 F, Ba shares faces with 2 Ba and 4 Cm, edges with 4 Cm, and corners with 4 Cm. Through its 8 F, Cm shares faces with 2 Ba, edges with 2 Ba and 3 Cm, and corners with 2 Ba and 2 Cm.", "The relaxed crystal is itself among the listed phases, one built by analogy with a form of BaPu₂F₈."]}, "run_times": {"relaxation_and_ground_state": ["r²SCAN single point, 13 runs (spin-polarised): from 26 s (11 atoms, 36 k-points, light settings) to 68 s (22 atoms, 20 k-points, light settings) on 4 vCPUs (Intel Xeon), summing to 8.5 min.", "r²SCAN single point, 7 runs (spin-polarised): from 10 s (22 atoms, 24 k-points, light settings) to 40 s (22 atoms, 120 k-points) on 16 vCPUs, summing to 2.4 min.", "r²SCAN relaxation (11 atoms, 75 k-points, spin-polarised, 7 steps): 38 s on 16 vCPUs (Intel Xeon).", "r²SCAN single point with band energies, 3 runs (22 atoms, spin-polarised): from 11 s (18 k-points, bands at 9 k-points) to 47 s (120 k-points, bands at 68 k-points) on 16 vCPUs (Intel Xeon), summing to 91 s.", "r²SCAN+SOC single point with band energies, 2 runs (22 atoms, 18 k-points): 2.4 min (bands at 9 k-points) and 12 min (with a search for the band edges over many further k-points) on 16 vCPUs (Intel Xeon).", "Together these used 5.7 vCPU-hours."]}}